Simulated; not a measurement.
{"formula": "YRu2BC", "space_group": "Cmcm", "property": "Mössbauer parameters", "of": {"nucleus": "99Ru"}, "method": {"name": "r²SCAN", "program": "dft", "known_error": "In our tests its isomer shifts missed 11 measured ones by 0.06 mm/s on average, of a range of 1.9."}, "notes": ["The parameters are for atoms at rest. Velocities are for the γ ray of 89.4 keV. The coupling is eQVzz, for the excited level's tabulated quadrupole moment Q of +231 mb (Stone, IAEA, INDC(NDS)-0833, 2021).", "The isomer shift is against Ru metal, from the density at the nucleus by a straight line that is fitted to the measured shifts of 11 sites. Four of those are complex ions, which we calculated in salts of our own choice. We haven't compared this nucleus's calculated couplings with measured ones."], "structure": {"cell": {"a": 3.562, "b": 10.712, "c": 6.967}, "sites": [["Y", "4c", 0, 0.4508, 0.25], ["Ru", "8f", 0, 0.1708, 0.0649], ["B", "4c", 0, 0.7242, 0.25], ["C", "4a", 0, 0, 0]], "relaxed_in": "r²SCAN", "starting_structure": "a calculated one, made by putting other elements into a structure from the Materials Project or the Crystallography Open Database and relaxing it with the learned potential PET-OMat"}, "values": {"sites": {"Ru": {"isomer_shift_mm_per_s": -0.04, "quadrupole_coupling_mm_per_s": -0.28, "Vzz_1e21_V_per_m2": -3.6, "asymmetry": 0.31, "Vzz_axis": "at 75° to its shortest bond (to C)"}}}, "ground_state": {"method": "r²SCAN", "program": "dft", "energy_above_hull_meV_per_atom": 48, "magnetic_order": "none"}, "notes_on_the_results": {"notes": ["By Löwdin's projections, Ru's d orbitals hold 7.10 electrons, and dxy + dx²−y² − (dxz + dyz)/2 − dz² is −0.07, with z along the axis of Vzz. These counts move charge from anions to cations, so they compare only between sites with like neighbours, and to about 0.03 electron. A positive imbalance makes Vzz more positive, but uneven p orbitals, which aren't counted, often outweigh it."]}, "run_times": {"this_property": ["r²SCAN single point with electric field gradients, 2 runs (10 atoms): 11 s (1,440 k-points) and 17 s (3,024 k-points) on 16 vCPUs (AMD EPYC).", "r²SCAN single point (10 atoms, 750 k-points): 25 s on 4 vCPUs (AMD EPYC).", "Together these used 9.1 vCPU-minutes."]}}